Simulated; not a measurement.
{"formula": "Zr4AlC2", "space_group": "Cmcm", "property": "surface energy and work function", "of": {"face": "(0 2 1)", "terminations": ["Al, with Zr at 0.16 Å beneath it as cut", "Zr, with C at 1.05 Å beneath it as cut"]}, "method": {"name": "r²SCAN on a slab", "program": "dft", "known_error": "In our r²SCAN tests, work functions were 0.2 eV too low on average and up to 0.7 (37 faces of 16 crystals), and five elements' mean surface energies within 21% of measurement; compounds' are untested."}, "notes": ["The surface stress is rough: in our test on one face of a metal, it went from 0.8 to 1.9 N/m with the mesh and the thickness.", "The slab's two sides differ, so its energy and stress are their means, and any pair of numbers is in the order of the terminations.", "The slab is bare and stoichiometric. A learned potential (PET-OMat) chose its cut and starting positions, from which r²SCAN relaxed it, with its middle held. A reconstruction may have been missed, and no other thickness was tried."], "values": {"mean_surface_energy_J_per_m2": 2.28, "work_function_eV": [3.52, 3.0], "mean_tensile_surface_stress_averaged_over_directions_N_per_m": 2.4, "outer_atoms_move_out_from_slab_middle_A": [{"Al": 0.1}, {"Zr": -0.19}]}, "structure": {"cell": {"a": 3.425, "b": 11.425, "c": 11.982}, "sites": [["Zr", "4a", 0, 0, 0], ["Zr", "4c", 0, 0.4199, 0.25], ["Zr", "8f", 0, 0.261, 0.6051], ["Al", "4c", 0, 0.1098, 0.25], ["C", "8f", 0, 0.3637, 0.0598]], "relaxed_in": "r²SCAN", "starting_structure": "a calculated one from the Alexandria database", "slab": {"atoms": 28, "thickness_A": 10.3, "surface_cell": {"a": 3.42, "b": 13.38, "gamma": 82.6}}}, "ground_state": {"method": "r²SCAN", "program": "dft", "energy_above_hull_meV_per_atom": 62, "magnetic_order": "none"}, "notes_on_the_results": {"notes": ["The cut breaks 24.2 Zr–Zr (3.06 to 3.57 Å), 15.4 Zr–Al (2.76 to 3.25 Å) and 8.8 Zr–C (2.30 to 2.42 Å) bonds per nm², for the two new faces together."]}, "run_times": {"this_property": ["The learned potential PET-OMat, first guess at the structure, which DFT may not use (14 atoms): 10 s on 4 vCPUs (AMD EPYC).", "The learned potential PET-OMat, screening and relaxations of candidate slabs, 3 runs (at most 112 atoms): from 49 s (1 face) to 4.0 min (13 faces) on 16 vCPUs (Intel Xeon), summing to 5.7 min.", "r²SCAN relaxation in a fixed cell (14 atoms, 121 k-points, cell with vacuum, 6 steps): 75 s on 4 vCPUs (Intel Xeon 6975P-C).", "r²SCAN single point, 9 runs: from 16 s (14 atoms, 256 k-points, cell with vacuum) to 77 s (28 atoms, 80 k-points, cell with vacuum) on 16 vCPUs, summing to 6.5 min.", "r²SCAN single point (28 atoms, 80 k-points, cell with vacuum): 8.9 min on 4 vCPUs (AMD EPYC 7R43).", "r²SCAN relaxation in a fixed cell, 4 runs (cell with vacuum): from 52 s (28 atoms, 44 k-points, 6 steps) to 82 s (28 atoms, 33 k-points, 7 steps) on 16 vCPUs (AMD EPYC), summing to 4.1 min.", "Together these used 5.0 vCPU-hours.", "These runs were for 5 cuts of its faces together."]}}